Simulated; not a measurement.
{"formula": "Ag2Mo2O7", "space_group": "P2_1/c", "property": "Bader charges", "method": {"name": "r²SCAN, with Bader's analysis of the density", "program": "our DFT code", "known_error": "In our tests on over 100 crystals, our DFT code's and VASP's mean charges of an element differed by 0.01 e in the median, and by about 0.3 e at most, in perchlorates, where our DFT code's match a calculation with all the electrons."}, "notes": ["Sites are numbered by element in the order of the structure's list, and are given only where an element's atoms differ by 0.05 e or more.", "A Bader charge is not an oxidation state: in a salt it's usually smaller, and in an alloy it also counts how the atoms share the space.", "Our own script averages the atoms' charges, and gives any maximum of the density on a bond between two like atoms of a non-metal or metalloid to those atoms.", "The remaining notes are on the crystal's structure and ground state.", "r²SCAN puts Cu's and Ag's filled d levels too high, so such a compound's gap is typically 0.8 to 1.5 eV too narrow, and can close."], "structure": {"cell": {"a": 6.1, "b": 13.152, "c": 7.904, "beta": 110.77}, "sites": [["Ag", "4e", 0.0374, 0.0931, 0.4046], ["Ag", "4e", 0.4245, 0.7284, 0.9721], ["Mo", "4e", 0.021, 0.1234, 0.8993], ["Mo", "4e", 0.4728, 0.0058, 0.1996], ["O", "4e", 0.0643, 0.6237, 0.8369], ["O", "4e", 0.1513, 0.0432, 0.1544], ["O", "4e", 0.1699, 0.2373, 0.9694], ["O", "4e", 0.2545, 0.6386, 0.5684], ["O", "4e", 0.3217, 0.0448, 0.9158], ["O", "4e", 0.3908, 0.6224, 0.2265], ["O", "4e", 0.439, 0.0705, 0.6089]], "relaxed_in": "r²SCAN", "starting_structure": "a calculated one from the Materials Project"}, "values": {"mean_charges_e": {"Ag": 0.81, "Mo": 2.75, "O": -1.02}, "charges_of_unlike_sites_e": {"O1": -0.95, "O2": -1.15, "O3": -0.94, "O4": -1.05, "O5": -1.16, "O6": -0.94, "O7": -0.92}, "mean_basin_volumes_Å3": {"Ag": 18.5, "Mo": 9.2, "O": 13.3}}, "ground_state": {"method": "r²SCAN", "program": "our DFT code", "energy_above_hull_meV_per_atom": 0, "magnetic_order": "none"}, "run_times": {"this_property": ["Our DFT code, r²SCAN single point with Bader charges (44 atoms, 90 k-points): 44 s on 16 vCPUs (AMD EPYC)."]}}